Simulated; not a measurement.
{"formula": "Fe5Al4", "space_group": "I4/mmm", "property": "magnetic moments under pressure", "method": {"name": "r²SCAN, from cells of slightly less and more volume with the shape and atoms relaxed, at 0 K", "program": "dft", "known_error": "In our tests of r²SCAN on three strongly magnetic metals, the net moment's fall with pressure was within 12% of the measured one in two of them, but three times too small in YFe₂, and in 29 crystals whose d ln m/d ln V was 1 or more, another meta-GGA found no magnetic order in half, and typically differed by a factor of two in the rest."}, "notes": ["The remaining notes are on the crystal's structure and ground state.", "r²SCAN puts the magnetic metals Cr, Fe and Co too low in energy beside many of their compounds, so one that has been made can seem unstable, most of all where that element is among its competing phases.", "r²SCAN can give a metal moments that are too large, or that the real one lacks, and can choose the wrong order."], "structure": {"cell": {"a": 8.308, "c": 3.371}, "sites": [["Fe", "2a", 0, 0, 0], ["Fe", "8h", 0.3307, 0.3307, 0], ["Al", "8i", 0.3163, 0, 0]], "relaxed_in": "r²SCAN", "starting_structure": "a calculated one from the Alexandria database"}, "values": {"log_moment_slope_with_log_volume": 0.63, "hydrostatic_bulk_modulus_GPa": 138}, "ground_state": {"method": "r²SCAN", "program": "dft", "energy_above_hull_meV_per_atom": 71, "magnetic_order": "ferromagnetic"}, "notes_on_the_results": {"notes": ["With 2% less and more volume (steps of 0.02 in ln V), and the shape and atoms relaxed, in the same magnetic order, the pressure changes by +2.87 and −2.65 GPa, which is a bulk modulus of 138 GPa. Each 1% of volume changes a by 0.26% and c by 0.47%.", "The integral of the spin density's size, which is 1.60 μB per atom, changes by −1.28% when squeezed and by +1.23% when stretched, so d ln m/d ln V is 0.63. The net moment changes by −0.122 and +0.113 μB per formula unit."]}, "run_times": {"this_property": ["r²SCAN relaxation in a fixed cell, 5 runs (9 atoms, 1,029 k-points, spin-polarised): from 12 s (1 step) to 26 s (3 steps) on 16 vCPUs (AMD EPYC), summing to 1.7 min."]}}